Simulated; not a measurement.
{"formula": "Cs2MnSe3", "space_group": "Cmcm", "property": "magnetic ground state among collinear orders", "method": {"name": "r²SCAN+rVV10", "program": "dft", "known_error": "On metals of V to Ni other than oxides and halides in our tests, it told rightly whether a magnet has a net moment or is an antiferromagnet in 82 of 96, made strong magnets' net moments 14% too large on average, and gave moments to 13 of 22 that have no magnetic order. Its competing phases and elements may have used any of our builds. Put on one zero, their energies agreed within 0.13 meV per atom in nine of ten, but about one magnetic run in fifty ended in another state."}, "notes": ["The moments are spins alone, and a site's is that within a sphere whose radius is about 0.4 of its atom's shortest bond.", "A label such as Se1 counts that element's sites, in the structure's order.", "The polarisation is averaged over about 0.1 eV.", "r²SCAN+rVV10 can give a metal moments that are too large, or that the real one lacks, and can choose the wrong order."], "caution": "Some of these results are doubtful; see the notes after them.", "structure": {"cell": {"a": 12.859, "b": 9.388, "c": 6.582}, "sites": [["Cs", "8g", 0.1506, 0.16, 0.25], ["Mn", "4c", 0, 0.5705, 0.25], ["Se", "4c", 0, 0.8241, 0.25], ["Se", "8e", 0.3706, 0, 0]], "relaxed_in": "r²SCAN+rVV10", "starting_structure": "a calculated one from the Alexandria database"}, "values": {"magnetic_order": "ferromagnetic", "kind_of_order_is_decided_in_this_method": false, "net_moment_μB_per_formula_unit": 3.0, "magnetisation_T": 0.18, "site_moments_μB": {"Mn": 3.21, "Se1": -0.05, "Se2": -0.14}, "spin_polarisation_at_fermi_level_percent": 100, "whole_band_gap_of_the_insulating_spin_eV": 1.45, "list_of_orders": [{"order": "spins opposed in none of the Mn–Mn pairs at 3.55 Å and all at 7.96 Å", "energy_meV_per_magnetic_atom": -0.2}, {"order": "parallel spins", "energy_meV_per_magnetic_atom": 0}, {"order": "spins opposed in none of the Mn–Mn pairs at 3.55 Å and half at 7.96 Å", "energy_meV_per_magnetic_atom": 6.8}, {"order": "spins opposed in 1/4 of the Mn–Mn pairs at 3.55 Å and 3/4 at 7.96 Å", "energy_meV_per_magnetic_atom": 29}, {"order": "spins opposed in all of the Mn–Mn pairs at 3.55 Å and none at 7.96 Å", "energy_meV_per_magnetic_atom": 74}]}, "ground_state": {"method": "r²SCAN+rVV10", "program": "dft", "energy_above_hull_meV_per_atom": 66}, "notes_on_the_results": {"notes": ["By their coarse meshes of k-points, the list's energies can be several meV off.", "The magnetic order is undecided, since the lowest states are too close to rank with confidence. One of them has opposed spins and no net moment, and the values are for another.", "No state is clearly lower than this one, of those found from ten collinear starts. The list's distances and energies, per Mn, are from rougher runs with fewer k-points, on the structure relaxed from parallel spins. With the full k-points, and relaxed only where that promised a gain, the best other state lies 0.2 meV per Mn lower. That is so slight that parallel spins are shown by convention. The list leaves out further states, from +72 up.", "It is a half-metal, with its gap in the minority spin.", "The ground state's bands, in r²SCAN+rVV10, touch or overlap only slightly, and that functional can close a real gap."]}}